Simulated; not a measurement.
{"formula": "RbFe2Cl8", "space_group": "C2/m", "property": "altermagnetism and spin splitting", "method": {"name": "r²SCAN+U+rVV10 (U = 2.5 eV on Fe)", "program": "dft", "known_error": "Its classing of a given order agreed with a second analysis for all 137 antiferromagnets in our tests, so it is as sure as the calculated order and structure."}, "notes": ["The remaining notes are on the crystal's structure and ground state.", "r²SCAN+U+rVV10 can choose the wrong magnetic order, or give one to a crystal that really has none."], "caution": "The crystal's structure or ground state is in some doubt; see the notes after the results.", "structure": {"cell": {"a": 13.062, "b": 6.225, "c": 8.411, "beta": 111.8}, "sites": [["Rb", "2a", 0, 0, 0], ["Fe", "4i", 0.2018, 0, 0.674], ["Cl", "4i", 0.1773, 0, 0.4031], ["Cl", "4i", 0.3767, 0, 0.8391], ["Cl", "8j", 0.1132, 0.2624, 0.7436]], "relaxed_in": "r²SCAN+U+rVV10 (U = 2.5 eV on Fe)", "starting_structure": "a calculated one from the Alexandria database"}, "values": {"is_altermagnet": false, "largest_spin_moment_within_a_sphere_μB": 3.82}, "ground_state": {"method": "r²SCAN+U+rVV10", "program": "dft", "energy_above_hull_meV_per_atom": 98, "magnetic_order": "antiferromagnetic"}, "notes_on_the_results": {"notes": ["In the calculated order, spins are opposed in all of the Fe–Fe pairs at 4.75 Å and in all at 4.99 Å. The real crystal's pattern can be another.", "It isn't an altermagnet, since an inversion takes one spin's atoms to the other's, which makes the two spins' bands the same at every k-point. None of the orders that were searched is one.", "The remaining notes are on the crystal's structure and ground state.", "The ground state's Fermi level lies about 0.6 eV below a gap of about 1.9 eV, with 1 hole between them for every 11 atoms.", "The crystal comes out as a metal with its U, which suits insulators: a U favours moments, and an order of charges or orbitals that would open a gap can be missed."]}}